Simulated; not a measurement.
{"material": "I4/m Nb₂₁S₈(110) on P6/mmm ScB₂(11-20)", "family": "joints between two conductors", "design": {"substrate": "ScB2", "film": "Nb21S8", "fit": 1}, "method": "One abrupt interface between two stoichiometric slabs in vacuum, at 0 K, with the film strained to the substrate. Indices are on the axes of each space group's standard setting. Each crystal was relaxed beforehand in r²SCAN+rVV10 in VASP. The learned potential PET-MAD ranked its faces and endings, and with D3 chose the arrangement, and but for magnetic metals and some other magnets set the film's thinning and inner displacements and each slab's far face, which DFT holds as they are. r²SCAN+rVV10 in our DFT code (PAW, 480 eV, dipole correction) relaxed up to 6 Å on each side of the interface, and the same atoms of each slab alone, for up to three pairs of endings. The values are those of the pair with the highest work of separation less the cost of its two cuts, which is the potential's less what the bare slabs gain in DFT.", "check_against_measurements": {"summary": "The works were compared with published values for 30 pairs. The 6 pairs of solid elements, whose values rest on estimated surface energies, were 0.27 J/m² off (root mean square), but the 24 of a metal on a carbide, nitride or boride, mostly measured as liquid drops and then raised by 28% (the median by which the solid metals' calculated surface energies exceed their liquids' measured surface tensions), were 1.3 J/m² too high on average, and their differences hardly beat predicting none (1.15 against 1.26 J/m²). The work functions of 41 faces, nearly all of elements, were 0.31 eV off, and 0.11 eV too low on average. Works between other compounds, and the distance, are unchecked. About a fifth of the library was added after this comparison: most of its magnets, ordered alloys and semimetals, every crystal of over 24 atoms, and those with Pr, Nd or a noble gas.", "properties": {"work of separation": {"bar": "missed, with an error in a change of 1.18 J/m², against a bar of 0.45 and 1.44 for predicting no change", "least_change_taken_as_resolved": "1.45 J/m²"}, "contact potential": {"bar": "missed, with an error in a change of 0.41 eV, against a bar of 0.30 and 0.82 for predicting no change", "least_change_taken_as_resolved": "0.45 eV"}}}, "warnings": ["Only those faces of Nb₂₁S₈ that have small cells were tried, so it may have one of lower energy.", "Nothing tests how far the two crystals would react in time, or whether this interface could be grown. Other faces, endings or oxygen contents can give very different values."], "caution": "Some of these results are doubtful; see the notes after them.", "substrate": {"formula": "ScB2", "space_group": "P6/mmm", "lattice_lengths_A": [3.143, 3.143, 3.53], "face": "(11-20)", "cells_in_the_ending": 1, "outer_planes_before_relaxing": "ScB₂, ScB₂ at 1.6 Å", "on_the_relaxed_bare_face": "each element's outermost atom lies at a depth of 0.0 Å for Sc and 0.3 Å for B", "bare_work_function_eV": 3.78}, "film": {"formula": "Nb21S8", "space_group": "I4/m", "lattice_lengths_A": [16.8, 16.8, 3.359], "face": "(110)", "cells_in_the_ending": 1, "outer_planes_before_relaxing": "Nb, Nb at 0.5 Å, Nb₂ at 1.4 Å, NbS at 2.0 Å", "on_the_relaxed_bare_face": "each element's outermost atom lies at a depth of 0.0 Å for S and 0.0 Å for Nb", "note": "The lattice lengths are the unstrained crystal's, and the bare levels the strained film's.", "bare_work_function_eV": 3.77}, "fit": "2 cells of Nb₂₁S₈(110) on 4 of ScB₂(11-20), with [001] along [1-101], in 76.9 Å² and 154 atoms; the film is strained by +0.6% and −4.2% in the plane and +1.9% along its normal", "values": {"work_of_separation_J_per_m2": 4.27, "shortest_distance_across_A": 2.36, "contact_potential_eV": -0.01}, "standard_errors": {}, "definitions": {"work_of_separation_J_per_m2": "The energy to part the interface into two relaxed slabs, with the film still strained.", "shortest_distance_across_A": "The shortest distance between an atom of the substrate and one of the film.", "contact_potential_eV": "The film's work function less the substrate's, on the bare faces that join."}, "search": ["the learned potential PET-MAD, with D3's dispersion, relaxed 32 placings of 2 pairs of endings, and has a work of separation of 4.84 J/m² for this one", "ScB₂ ends, before relaxing and in one cell of its face, in ScB₂, ScB₂ at 1.6 Å", "Nb₂₁S₈ ends, before relaxing and in one cell of its face, in Nb, Nb at 0.5 Å, Nb₂ at 1.4 Å, NbS at 2.0 Å"], "other_endings": [], "bonding": "shortest distance across 2.36 Å (Nb–B, the film's atom first); contacts within 1.17 times their covalent radii and 0.7 Å of both atoms' shortest: Nb–B 26.0 per nm² at 2.36–2.68 Å, Nb–Sc 20.8 per nm² at 2.59–3.31 Å", "structure": {"cell_A": [[3.53, 5.444, 0.0], [-10.589, 5.444, 0.0], [0.0, 0.0, 38.4]], "symbols": "Sc B B Sc B B Sc B B Sc B B Sc B B Sc B B Sc B B Sc B B Sc B B Sc B B Sc B B Sc B B Sc B B Sc B B Sc B B Sc B B Sc B B Sc B B Sc B B Sc B B Sc B B Sc B B Sc B B Sc B B Sc B B Sc B B Sc B B Sc B B Sc B B Sc B B Sc B B Sc B B S Nb Nb S Nb S Nb Nb Nb S Nb S Nb Nb S Nb Nb Nb Nb S Nb Nb Nb Nb S Nb Nb Nb Nb S Nb Nb S Nb S Nb Nb Nb S Nb S Nb Nb S Nb Nb Nb Nb S Nb Nb Nb Nb S Nb Nb Nb Nb", "substrate_atoms": 96, "positions_from_the_learned_potential_A": [[-7.06, 8.16, 7.24], [-5.29, 6.25, 7.47], [-8.82, 4.63, 7.48], [-7.06, 5.44, 8.92], [-5.29, 9.05, 8.85], [-5.3, 7.28, 8.85], [-7.06, 8.17, 10.42], [-5.29, 6.35, 10.44], [-5.29, 9.98, 10.44], [-7.06, 5.44, 11.99], [-5.29, 9.07, 11.99], [-5.29, 7.26, 11.99], [-7.06, 8.17, 13.55], [-5.29, 6.35, 13.54], [-8.83, 4.54, 13.55], [-7.06, 5.44, 15.09], [-5.3, 9.07, 15.09], [-5.29, 7.26, 15.09], [-7.07, 8.16, 16.66], [-5.29, 6.36, 16.63], [-5.31, 9.97, 16.63], [-7.08, 5.44, 18.12], [-5.32, 9.07, 18.24], [-5.29, 7.24, 18.21], [-3.53, 8.16, 7.24], [-1.76, 6.25, 7.47], [-5.29, 4.63, 7.48], [-3.53, 5.44, 8.92], [-5.29, 3.6, 8.85], [-1.77, 7.28, 8.85], [-3.53, 8.17, 10.42], [-1.76, 6.35, 10.44], [-5.29, 4.53, 10.44], [-3.53, 5.44, 11.99], [-5.29, 3.63, 11.99], [-1.76, 7.26, 11.99], [-3.53, 8.17, 13.55], [-1.76, 6.35, 13.56], [-5.29, 4.54, 13.55], [-3.52, 5.45, 15.1], [-5.29, 3.63, 15.1], [-1.75, 7.26, 15.12], [-3.52, 8.17, 16.67], [-1.73, 6.36, 16.68], [-5.29, 4.53, 16.64], [-3.5, 5.46, 18.07], [-5.29, 3.63, 18.28], [-1.75, 7.29, 18.31], [0.0, 2.72, 7.24], [-8.82, 6.25, 7.47], [1.77, 4.63, 7.48], [-10.59, 5.44, 8.92], [1.77, 3.6, 8.85], [-8.82, 7.28, 8.85], [0.0, 2.72, 10.42], [-8.82, 6.35, 10.44], [1.77, 4.53, 10.44], [0.0, 0.0, 11.99], [1.76, 3.63, 11.99], [-8.82, 7.26, 11.99], [-0.0, 2.72, 13.55], [-8.83, 6.35, 13.55], [1.76, 4.54, 13.56], [3.52, 5.45, 15.1], [1.75, 3.63, 15.11], [-8.84, 7.26, 15.1], [-0.01, 2.73, 16.71], [-8.85, 6.36, 16.64], [1.74, 4.54, 16.68], [3.52, 5.45, 18.1], [1.77, 3.62, 18.28], [-8.84, 7.25, 18.27], [-3.53, 2.72, 7.24], [1.77, 6.25, 7.47], [-1.76, 4.63, 7.48], [0.0, 5.44, 8.92], [-1.76, 3.6, 8.85], [-1.77, 1.84, 8.85], [-3.53, 2.72, 10.42], [-1.76, 0.91, 10.44], [-1.76, 4.53, 10.44], [0.0, 5.44, 11.99], [-1.76, 3.63, 11.99], [-1.76, 1.81, 11.99], [-3.53, 2.72, 13.55], [1.76, 6.35, 13.56], [-1.76, 4.54, 13.56], [0.0, 5.45, 15.12], [-1.76, 3.62, 15.12], [-1.78, 1.82, 15.13], [-3.52, 2.72, 16.72], [1.74, 6.35, 16.69], [-1.75, 4.53, 16.69], [-0.02, 5.48, 18.29], [-1.77, 3.62, 18.3], [-1.76, 1.82, 18.36], [-9.48, 6.7, 31.16], [-2.69, 2.19, 30.76], [-7.04, 7.06, 30.57], [-3.36, 4.58, 30.32], [-0.85, 0.59, 29.67], [-6.57, 4.81, 29.61], [-1.85, 3.41, 28.61], [-8.63, 6.18, 28.68], [-4.81, 3.56, 28.49], [-0.04, 2.01, 27.73], [-5.92, 6.32, 27.61], [-3.04, 2.28, 26.67], [-10.36, 5.38, 26.33], [-3.6, 4.64, 26.15], [-7.89, 5.69, 26.19], [-0.89, 2.73, 25.48], [-6.13, 4.46, 25.02], [-3.51, 2.59, 24.09], [-8.87, 6.35, 24.04], [-6.38, 6.58, 23.59], [-1.02, 0.7, 23.39], [-4.19, 5.05, 22.85], [-1.67, 3.11, 22.08], [-6.95, 5.03, 21.78], [0.54, 1.54, 21.73], [-7.0, 8.04, 19.63], [-3.56, 2.73, 19.87], [2.07, 5.69, 20.46], [-5.08, 5.35, 20.1], [-7.71, 9.43, 31.16], [-0.92, 4.92, 30.76], [-5.27, 9.78, 30.57], [-1.59, 7.3, 30.32], [0.92, 3.31, 29.67], [-4.81, 7.53, 29.61], [-0.09, 6.13, 28.61], [-6.86, 8.9, 28.68], [-3.04, 6.28, 28.49], [1.73, 4.73, 27.73], [-4.16, 9.04, 27.61], [-1.28, 5.0, 26.67], [-8.59, 8.1, 26.33], [-1.84, 7.36, 26.15], [-6.12, 8.41, 26.19], [0.87, 5.45, 25.48], [-4.37, 7.18, 25.03], [-1.75, 5.33, 24.05], [-7.07, 9.04, 24.11], [-4.57, 9.31, 23.63], [0.9, 3.5, 23.16], [-2.41, 7.84, 22.74], [0.01, 5.93, 22.01], [-5.11, 7.75, 21.82], [-7.31, 9.33, 21.7], [-9.05, 5.2, 20.29], [-2.32, 5.69, 20.68], [-0.03, 2.87, 19.72], [-3.55, 8.23, 19.67]], "relaxed_positions_A": [[-7.06, 8.16, 7.24], [-5.29, 6.25, 7.47], [-8.82, 4.63, 7.48], [-7.06, 5.44, 8.92], [-5.29, 9.05, 8.85], [-5.3, 7.28, 8.85], [-7.06, 8.17, 10.42], [-5.29, 6.35, 10.44], [-5.29, 9.98, 10.44], [-7.06, 5.44, 11.99], [-5.29, 9.07, 11.99], [-5.29, 7.26, 11.99], [-7.06, 8.17, 13.55], [-5.3, 6.35, 13.55], [-8.83, 4.54, 13.56], [-7.06, 5.45, 15.13], [-5.3, 9.07, 15.11], [-5.3, 7.26, 15.1], [-7.07, 8.16, 16.69], [-5.29, 6.36, 16.65], [-5.3, 9.98, 16.65], [-7.08, 5.45, 18.17], [-5.31, 9.09, 18.28], [-5.29, 7.24, 18.26], [-3.53, 8.16, 7.24], [-1.76, 6.25, 7.47], [-5.29, 4.63, 7.48], [-3.53, 5.44, 8.92], [-5.29, 3.6, 8.85], [-1.77, 7.28, 8.85], [-3.53, 8.17, 10.42], [-1.76, 6.35, 10.44], [-5.29, 4.53, 10.44], [-3.53, 5.44, 11.99], [-5.29, 3.63, 11.99], [-1.76, 7.26, 11.99], [-3.52, 8.17, 13.55], [-1.76, 6.35, 13.57], [-5.29, 4.54, 13.56], [-3.52, 5.45, 15.13], [-5.28, 3.63, 15.12], [-1.75, 7.27, 15.13], [-3.52, 8.17, 16.7], [-1.74, 6.37, 16.7], [-5.29, 4.54, 16.66], [-3.49, 5.47, 18.13], [-5.31, 3.65, 18.31], [-1.73, 7.3, 18.34], [0.0, 2.72, 7.24], [-8.82, 6.25, 7.47], [1.77, 4.63, 7.48], [-10.59, 5.44, 8.92], [1.77, 3.6, 8.85], [-8.82, 7.28, 8.85], [0.0, 2.72, 10.42], [-8.82, 6.35, 10.44], [1.77, 4.53, 10.44], [0.0, 0.0, 11.99], [1.76, 3.63, 11.99], [-8.82, 7.26, 11.99], [-0.0, 2.72, 13.56], [-8.83, 6.35, 13.56], [1.76, 4.54, 13.57], [3.51, 5.45, 15.13], [1.75, 3.63, 15.13], [-8.83, 7.27, 15.12], [-0.01, 2.73, 16.73], [-8.84, 6.36, 16.67], [1.74, 4.54, 16.7], [3.51, 5.44, 18.14], [1.76, 3.64, 18.32], [-8.84, 7.23, 18.32], [-3.53, 2.72, 7.24], [1.77, 6.25, 7.47], [-1.76, 4.63, 7.48], [0.0, 5.44, 8.92], [-1.76, 3.6, 8.85], [-1.77, 1.84, 8.85], [-3.53, 2.72, 10.42], [-1.76, 0.91, 10.44], [-1.76, 4.53, 10.44], [0.0, 5.44, 11.99], [-1.76, 3.63, 11.99], [-1.76, 1.81, 11.99], [-3.53, 2.72, 13.56], [1.76, 6.36, 13.57], [-1.76, 4.54, 13.57], [0.0, 5.45, 15.15], [-1.76, 3.63, 15.14], [-1.77, 1.83, 15.14], [-3.52, 2.73, 16.75], [1.74, 6.36, 16.7], [-1.75, 4.54, 16.7], [-0.03, 5.47, 18.31], [-1.76, 3.63, 18.33], [-1.78, 1.82, 18.39], [-9.45, 6.66, 31.24], [-2.66, 2.15, 30.84], [-7.01, 7.01, 30.65], [-3.33, 4.54, 30.41], [-0.83, 0.55, 29.76], [-6.55, 4.77, 29.7], [-1.83, 3.36, 28.7], [-8.6, 6.13, 28.77], [-4.78, 3.52, 28.57], [-0.01, 1.97, 27.81], [-5.9, 6.28, 27.7], [-3.02, 2.23, 26.76], [-10.34, 5.34, 26.42], [-3.58, 4.59, 26.23], [-7.86, 5.64, 26.27], [-0.87, 2.68, 25.57], [-6.1, 4.42, 25.08], [-3.49, 2.54, 24.19], [-8.82, 6.26, 24.09], [-6.31, 6.54, 23.68], [-0.96, 0.62, 23.41], [-4.18, 5.0, 22.9], [-1.66, 3.07, 22.19], [-6.96, 5.03, 21.84], [0.62, 1.55, 21.81], [-7.01, 8.08, 19.65], [-3.52, 2.7, 19.87], [2.05, 5.75, 20.5], [-5.05, 5.39, 20.18], [-7.69, 9.38, 31.24], [-0.9, 4.87, 30.84], [-5.25, 9.74, 30.65], [-1.57, 7.26, 30.41], [0.94, 3.27, 29.76], [-4.78, 7.49, 29.7], [-0.06, 6.08, 28.7], [-6.84, 8.85, 28.77], [-3.02, 6.24, 28.57], [1.75, 4.69, 27.81], [-4.14, 9.0, 27.7], [-1.25, 4.96, 26.76], [-8.57, 8.06, 26.42], [-1.81, 7.31, 26.23], [-6.1, 8.37, 26.27], [0.9, 5.4, 25.57], [-4.33, 7.15, 25.1], [-1.72, 5.27, 24.12], [-7.03, 8.96, 24.18], [-4.53, 9.25, 23.7], [0.92, 3.45, 23.29], [-2.39, 7.81, 22.81], [0.02, 5.93, 22.13], [-5.14, 7.76, 21.89], [-7.43, 9.25, 21.79], [-9.09, 5.16, 20.36], [-2.25, 5.6, 20.76], [-0.05, 2.83, 19.74], [-3.54, 8.26, 19.7]], "largest_force_eV_per_A": 0.063}, "notes_on_the_results": {"warnings": ["The joined cell has rearranged, moving an atom of Nb in Nb₂₁S₈ by 1.8 Å, and another search could end elsewhere.", "The crystals have begun to react or mix, and the values include that. These atoms have lost at least half of their shortest bonds to their own crystal, and are bonded to the other: 1 Nb of Nb₂₁S₈ (from S to B).", "Alone, the slab of Nb₂₁S₈ has rearranged, moving an atom of S by 1.9 Å. Its bare levels are that slab's, and the work is measured against it."]}, "run_times": ["structure search with the learned potential PET-MAD and D3 (154 atoms): 228 s on 16 vCPUs (AMD EPYC).", "r²SCAN+rVV10 relaxation of a slab in our DFT code, 3 runs (58 to 154 atoms): 89 to 389 s each on 16 vCPUs (AMD EPYC, Intel Xeon).", "r²SCAN+rVV10 single point of a slab in our DFT code, 3 runs (58 to 154 atoms): 96 to 745 s each on 16 vCPUs (Intel Xeon)."]}